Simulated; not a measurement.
{"series": "Core levels after adsorption of SiH(NMe2)3 on Ru(0001)", "what_changes": "how the surface is ended", "about": "These values are gathered from the members' own records, and the series may have further members that aren't given here. A pair of members is compared in the methods that have both. The methods disagree on it if two put it in opposite orders, each by more than any stated margin, and it's otherwise too close to tell if one is within that margin. Signs are counted likewise. A percentage is null where the mean size is within the margin. Agreement between methods doesn't show that they're right.", "quantities": [{"quantity": "Si 2p3/2 binding energy from the Fermi level, in eV", "methods_and_checks": ["Plane-wave PAW DFT in VASP 6.6.1, as the difference of total energies with and without a core hole, corrected on a surface for the hole's periodic images. Each functional takes the same structure, which r²SCAN+rVV10 in our DFT code relaxed, mostly from a learned potential's proposal. Each element's binding energies are tied to one measured line, so the functionals' agreement on their size shows little, and it's their changes between members that test them. The runs have a frozen core, and on our test molecules r²SCAN's 2p shifts of Al, Si, P and S were on average 6 to 7% larger than all-electron PySCF's, by up to 0.6 eV, and some metals' were off by as large a share or more. A small shift whose initial- and final-state parts nearly cancel can be off by a larger one. A member with unlike atoms of an element gives the sort that its note names. Unless the quantity names an element, that atom can be of another element from one member to the next, as the one that binds comes first. Outside metals each face has its own zero, its vacuum level, so a change of binding energy between faces includes that of their potentials, and spectra wouldn't show it as it stands. Members can differ in their site and coverage, and their own records have the known errors."], "members": [{"member": "bare Ru(0001)", "note": "2p3/2 of Si in SiH(NMe2)3, bonded to H and 3 N; its sort is unchecked against measurements", "r²SCAN": 102.18, "RPBE": 102.08, "PBEsol": 102.03}, {"member": "Ru(0001), with a quarter layer of O in hcp hollows (2×2)", "note": "2p3/2 of Si in SiH(NMe2)3, bonded to H and 3 N; its sort is unchecked against measurements", "r²SCAN": 101.4, "RPBE": 101.35, "PBEsol": 101.3}], "agreement": {"margin": 0.1, "all methods": {"on_each_member's_sign": {"agree": 2, "disagree": 0}, "on_each_pair's_order": {"agree": 1, "disagree": 0}}, "RPBE against r²SCAN": {"on_each_member's_sign": {"agree": 2, "disagree": 0}, "on_each_pair's_order": {"agree": 1, "disagree": 0}, "mean_difference": -0.075, "mean_absolute_difference_as_percent_of_the_mean_size": 0.1, "mean_absolute_difference_in_changes_between_members_as_percent_of_their_mean_size": 6.4}, "PBEsol against r²SCAN": {"on_each_member's_sign": {"agree": 2, "disagree": 0}, "on_each_pair's_order": {"agree": 1, "disagree": 0}, "mean_difference": -0.125, "mean_absolute_difference_as_percent_of_the_mean_size": 0.1, "mean_absolute_difference_in_changes_between_members_as_percent_of_their_mean_size": 6.4}}}, {"quantity": "shift from free SiH(NMe2)3's Si bonded to H and 3 N, in eV", "methods_and_checks": ["Plane-wave PAW DFT in VASP 6.6.1, as the difference of total energies with and without a core hole, corrected on a surface for the hole's periodic images. Each functional takes the same structure, which r²SCAN+rVV10 in our DFT code relaxed, mostly from a learned potential's proposal. Each element's binding energies are tied to one measured line, so the functionals' agreement on their size shows little, and it's their changes between members that test them. The runs have a frozen core, and on our test molecules r²SCAN's 2p shifts of Al, Si, P and S were on average 6 to 7% larger than all-electron PySCF's, by up to 0.6 eV, and some metals' were off by as large a share or more. A small shift whose initial- and final-state parts nearly cancel can be off by a larger one. A member with unlike atoms of an element gives the sort that its note names. Unless the quantity names an element, that atom can be of another element from one member to the next, as the one that binds comes first. Outside metals each face has its own zero, its vacuum level, so a change of binding energy between faces includes that of their potentials, and spectra wouldn't show it as it stands. Members can differ in their site and coverage, and their own records have the known errors."], "members": [{"member": "bare Ru(0001)", "note": "2p3/2 of Si in SiH(NMe2)3, bonded to H and 3 N; counted from free SiH(NMe2)3's Si bonded to H and 3 N; its sort is unchecked against measurements", "r²SCAN": 1.06, "RPBE": 0.89, "PBEsol": 1.12}, {"member": "Ru(0001), with a quarter layer of O in hcp hollows (2×2)", "note": "2p3/2 of Si in SiH(NMe2)3, bonded to H and 3 N; counted from free SiH(NMe2)3's Si bonded to H and 3 N; its sort is unchecked against measurements", "r²SCAN": 0.45, "RPBE": 0.3, "PBEsol": 0.52}], "agreement": {"margin": 0.1, "all methods": {"on_each_member's_sign": {"agree": 2, "disagree": 0}, "on_each_pair's_order": {"agree": 1, "disagree": 0}}, "RPBE against r²SCAN": {"on_each_member's_sign": {"agree": 2, "disagree": 0}, "on_each_pair's_order": {"agree": 1, "disagree": 0}, "mean_difference": -0.16, "mean_absolute_difference_as_percent_of_the_mean_size": 21.2, "mean_absolute_difference_in_changes_between_members_as_percent_of_their_mean_size": 3.3}, "PBEsol against r²SCAN": {"on_each_member's_sign": {"agree": 2, "disagree": 0}, "on_each_pair's_order": {"agree": 1, "disagree": 0}, "mean_difference": 0.065, "mean_absolute_difference_as_percent_of_the_mean_size": 8.6, "mean_absolute_difference_in_changes_between_members_as_percent_of_their_mean_size": 1.6}}}, {"quantity": "N 1s binding energy from the Fermi level, in eV", "methods_and_checks": ["Plane-wave PAW DFT in VASP 6.6.1, as the difference of total energies with and without a core hole, corrected on a surface for the hole's periodic images. Each functional takes the same structure, which r²SCAN+rVV10 in our DFT code relaxed, mostly from a learned potential's proposal. Each element's binding energies are tied to one measured line, so the functionals' agreement on their size shows little, and it's their changes between members that test them. The runs have a frozen core, and on our test molecules r²SCAN's 2p shifts of Al, Si, P and S were on average 6 to 7% larger than all-electron PySCF's, by up to 0.6 eV, and some metals' were off by as large a share or more. A small shift whose initial- and final-state parts nearly cancel can be off by a larger one. A member with unlike atoms of an element gives the sort that its note names. Unless the quantity names an element, that atom can be of another element from one member to the next, as the one that binds comes first. Outside metals each face has its own zero, its vacuum level, so a change of binding energy between faces includes that of their potentials, and spectra wouldn't show it as it stands. Members can differ in their site and coverage, and their own records have the known errors."], "members": [{"member": "bare Ru(0001)", "note": "1s of N in SiH(NMe2)3, bonded to 2 C and Si, and to Ru of the surface; its sort is unchecked against measurements", "r²SCAN": 399.68, "RPBE": 399.66, "PBEsol": 399.77}, {"member": "Ru(0001), with a quarter layer of O in hcp hollows (2×2)", "note": "1s of N in SiH(NMe2)3, bonded to 2 C and Si; its sort is unchecked against measurements", "r²SCAN": 398.99, "RPBE": 399.0, "PBEsol": 399.08}], "agreement": {"margin": 0.1, "all methods": {"on_each_member's_sign": {"agree": 2, "disagree": 0}, "on_each_pair's_order": {"agree": 1, "disagree": 0}}, "RPBE against r²SCAN": {"on_each_member's_sign": {"agree": 2, "disagree": 0}, "on_each_pair's_order": {"agree": 1, "disagree": 0}, "mean_difference": -0.005, "mean_absolute_difference_as_percent_of_the_mean_size": 0.0, "mean_absolute_difference_in_changes_between_members_as_percent_of_their_mean_size": 4.3}, "PBEsol against r²SCAN": {"on_each_member's_sign": {"agree": 2, "disagree": 0}, "on_each_pair's_order": {"agree": 1, "disagree": 0}, "mean_difference": 0.09, "mean_absolute_difference_as_percent_of_the_mean_size": 0.0, "mean_absolute_difference_in_changes_between_members_as_percent_of_their_mean_size": 0.0}}}, {"quantity": "shift from free SiH(NMe2)3's N bonded to 2 C and Si, in eV", "methods_and_checks": ["Plane-wave PAW DFT in VASP 6.6.1, as the difference of total energies with and without a core hole, corrected on a surface for the hole's periodic images. Each functional takes the same structure, which r²SCAN+rVV10 in our DFT code relaxed, mostly from a learned potential's proposal. Each element's binding energies are tied to one measured line, so the functionals' agreement on their size shows little, and it's their changes between members that test them. The runs have a frozen core, and on our test molecules r²SCAN's 2p shifts of Al, Si, P and S were on average 6 to 7% larger than all-electron PySCF's, by up to 0.6 eV, and some metals' were off by as large a share or more. A small shift whose initial- and final-state parts nearly cancel can be off by a larger one. A member with unlike atoms of an element gives the sort that its note names. Unless the quantity names an element, that atom can be of another element from one member to the next, as the one that binds comes first. Outside metals each face has its own zero, its vacuum level, so a change of binding energy between faces includes that of their potentials, and spectra wouldn't show it as it stands. Members can differ in their site and coverage, and their own records have the known errors."], "members": [{"member": "bare Ru(0001)", "note": "1s of N in SiH(NMe2)3, bonded to 2 C and Si, and to Ru of the surface; counted from free SiH(NMe2)3's N bonded to 2 C and Si; its sort is unchecked against measurements", "r²SCAN": 0.99, "RPBE": 0.83, "PBEsol": 1.03}, {"member": "Ru(0001), with a quarter layer of O in hcp hollows (2×2)", "note": "1s of N in SiH(NMe2)3, bonded to 2 C and Si; counted from free SiH(NMe2)3's N bonded to 2 C and Si; its sort is unchecked against measurements", "r²SCAN": 0.46, "RPBE": 0.32, "PBEsol": 0.47}], "agreement": {"margin": 0.1, "all methods": {"on_each_member's_sign": {"agree": 2, "disagree": 0}, "on_each_pair's_order": {"agree": 1, "disagree": 0}}, "RPBE against r²SCAN": {"on_each_member's_sign": {"agree": 2, "disagree": 0}, "on_each_pair's_order": {"agree": 1, "disagree": 0}, "mean_difference": -0.15, "mean_absolute_difference_as_percent_of_the_mean_size": 20.7, "mean_absolute_difference_in_changes_between_members_as_percent_of_their_mean_size": 3.8}, "PBEsol against r²SCAN": {"on_each_member's_sign": {"agree": 2, "disagree": 0}, "on_each_pair's_order": {"agree": 1, "disagree": 0}, "mean_difference": 0.025, "mean_absolute_difference_as_percent_of_the_mean_size": 3.4, "mean_absolute_difference_in_changes_between_members_as_percent_of_their_mean_size": 5.7}}}, {"quantity": "C 1s binding energy from the Fermi level, in eV", "methods_and_checks": ["Plane-wave PAW DFT in VASP 6.6.1, as the difference of total energies with and without a core hole, corrected on a surface for the hole's periodic images. Each functional takes the same structure, which r²SCAN+rVV10 in our DFT code relaxed, mostly from a learned potential's proposal. Each element's binding energies are tied to one measured line, so the functionals' agreement on their size shows little, and it's their changes between members that test them. The runs have a frozen core, and on our test molecules r²SCAN's 2p shifts of Al, Si, P and S were on average 6 to 7% larger than all-electron PySCF's, by up to 0.6 eV, and some metals' were off by as large a share or more. A small shift whose initial- and final-state parts nearly cancel can be off by a larger one. A member with unlike atoms of an element gives the sort that its note names. Unless the quantity names an element, that atom can be of another element from one member to the next, as the one that binds comes first. Outside metals each face has its own zero, its vacuum level, so a change of binding energy between faces includes that of their potentials, and spectra wouldn't show it as it stands. Members can differ in their site and coverage, and their own records have the known errors."], "members": [{"member": "bare Ru(0001)", "note": "1s of C in SiH(NMe2)3, bonded to 3 H and N; its sort is unchecked against measurements", "r²SCAN": 285.87, "RPBE": 285.79, "PBEsol": 285.72}, {"member": "Ru(0001), with a quarter layer of O in hcp hollows (2×2)", "note": "1s of C in SiH(NMe2)3, bonded to 3 H and N; its own record has a doubt; its sort is unchecked against measurements. With a hole in every cell the work function is under 2 eV, so the species probably draws too many electrons.", "r²SCAN": 286.17, "RPBE": 286.22, "PBEsol": 286.11}], "agreement": {"margin": 0.1, "all methods": {"on_each_member's_sign": {"agree": 2, "disagree": 0}, "on_each_pair's_order": {"agree": 1, "disagree": 0}}, "RPBE against r²SCAN": {"on_each_member's_sign": {"agree": 2, "disagree": 0}, "on_each_pair's_order": {"agree": 1, "disagree": 0}, "mean_difference": -0.015, "mean_absolute_difference_as_percent_of_the_mean_size": 0.0, "mean_absolute_difference_in_changes_between_members_as_percent_of_their_mean_size": 43.3}, "PBEsol against r²SCAN": {"on_each_member's_sign": {"agree": 2, "disagree": 0}, "on_each_pair's_order": {"agree": 1, "disagree": 0}, "mean_difference": -0.105, "mean_absolute_difference_as_percent_of_the_mean_size": 0.0, "mean_absolute_difference_in_changes_between_members_as_percent_of_their_mean_size": 30.0}}}, {"quantity": "shift from free SiH(NMe2)3's C bonded to 3 H and N, in eV", "methods_and_checks": ["Plane-wave PAW DFT in VASP 6.6.1, as the difference of total energies with and without a core hole, corrected on a surface for the hole's periodic images. Each functional takes the same structure, which r²SCAN+rVV10 in our DFT code relaxed, mostly from a learned potential's proposal. Each element's binding energies are tied to one measured line, so the functionals' agreement on their size shows little, and it's their changes between members that test them. The runs have a frozen core, and on our test molecules r²SCAN's 2p shifts of Al, Si, P and S were on average 6 to 7% larger than all-electron PySCF's, by up to 0.6 eV, and some metals' were off by as large a share or more. A small shift whose initial- and final-state parts nearly cancel can be off by a larger one. A member with unlike atoms of an element gives the sort that its note names. Unless the quantity names an element, that atom can be of another element from one member to the next, as the one that binds comes first. Outside metals each face has its own zero, its vacuum level, so a change of binding energy between faces includes that of their potentials, and spectra wouldn't show it as it stands. Members can differ in their site and coverage, and their own records have the known errors."], "members": [{"member": "bare Ru(0001)", "note": "1s of C in SiH(NMe2)3, bonded to 3 H and N; counted from free SiH(NMe2)3's C bonded to 3 H and N; its sort is unchecked against measurements", "r²SCAN": -0.21, "RPBE": -0.39, "PBEsol": -0.21}, {"member": "Ru(0001), with a quarter layer of O in hcp hollows (2×2)", "note": "1s of C in SiH(NMe2)3, bonded to 3 H and N; counted from free SiH(NMe2)3's C bonded to 3 H and N; its own record has a doubt; its sort is unchecked against measurements. With a hole in every cell the work function is under 2 eV, so the species probably draws too many electrons.", "r²SCAN": 0.25, "RPBE": 0.19, "PBEsol": 0.3}], "agreement": {"margin": 0.1, "all methods": {"on_each_member's_sign": {"agree": 2, "disagree": 0}, "on_each_pair's_order": {"agree": 1, "disagree": 0}}, "RPBE against r²SCAN": {"on_each_member's_sign": {"agree": 2, "disagree": 0}, "on_each_pair's_order": {"agree": 1, "disagree": 0}, "mean_difference": -0.12, "mean_absolute_difference_as_percent_of_the_mean_size": 52.2, "mean_absolute_difference_in_changes_between_members_as_percent_of_their_mean_size": 26.1}, "PBEsol against r²SCAN": {"on_each_member's_sign": {"agree": 2, "disagree": 0}, "on_each_pair's_order": {"agree": 1, "disagree": 0}, "mean_difference": 0.025, "mean_absolute_difference_as_percent_of_the_mean_size": 10.9, "mean_absolute_difference_in_changes_between_members_as_percent_of_their_mean_size": 10.9}}}, {"quantity": "shift from the substrate's own line, of a surface atom that the species has changed, in eV", "methods_and_checks": ["Plane-wave PAW DFT in VASP 6.6.1, as the difference of total energies with and without a core hole, corrected on a surface for the hole's periodic images. Each functional takes the same structure, which r²SCAN+rVV10 in our DFT code relaxed, mostly from a learned potential's proposal. Each element's binding energies are tied to one measured line, so the functionals' agreement on their size shows little, and it's their changes between members that test them. The runs have a frozen core, and on our test molecules r²SCAN's 2p shifts of Al, Si, P and S were on average 6 to 7% larger than all-electron PySCF's, by up to 0.6 eV, and some metals' were off by as large a share or more. A small shift whose initial- and final-state parts nearly cancel can be off by a larger one. A member with unlike atoms of an element gives the sort that its note names. Unless the quantity names an element, that atom can be of another element from one member to the next, as the one that binds comes first. Outside metals each face has its own zero, its vacuum level, so a change of binding energy between faces includes that of their potentials, and spectra wouldn't show it as it stands. Members can differ in their site and coverage, and their own records have the known errors."], "members": [{"member": "bare Ru(0001)", "note": "3d5/2 of surface Ru bonded to 9 Ru, and to N of the species; its sort is unchecked against measurements", "r²SCAN": -0.18, "RPBE": -0.17, "PBEsol": -0.15}, {"member": "Ru(0001), with a quarter layer of O in hcp hollows (2×2)", "note": "3d5/2 of surface Ru bonded to O, H and 9 Ru; its sort is unchecked against measurements", "r²SCAN": -0.05, "RPBE": -0.06, "PBEsol": -0.04}], "agreement": {"margin": 0.1, "all methods": {"on_each_member's_sign": {"agree": 1, "disagree": 0, "too_close_to_tell": 1}, "on_each_pair's_order": {"agree": 1, "disagree": 0}}, "RPBE against r²SCAN": {"on_each_member's_sign": {"agree": 1, "disagree": 0, "too_close_to_tell": 1}, "on_each_pair's_order": {"agree": 1, "disagree": 0}, "mean_difference": 0.0, "mean_absolute_difference_as_percent_of_the_mean_size": 8.7, "mean_absolute_difference_in_changes_between_members_as_percent_of_their_mean_size": 15.4}, "PBEsol against r²SCAN": {"on_each_member's_sign": {"agree": 1, "disagree": 0, "too_close_to_tell": 1}, "on_each_pair's_order": {"agree": 1, "disagree": 0}, "mean_difference": 0.02, "mean_absolute_difference_as_percent_of_the_mean_size": 17.4, "mean_absolute_difference_in_changes_between_members_as_percent_of_their_mean_size": 15.4}}}]}